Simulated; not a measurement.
{"property": "core-level binding energies and their shifts (XPS)", "surface": "bare CoSi₂(111), ending in a Si–Co–Si trilayer", "species": "SiI4 (silicon tetraiodide), adsorbed whole. 1 of its I is bonded to 1 Co of the surface; 2 of its I are each bonded to 1 Co and 1 Si of the surface; its Si is bonded to 1 Si of the surface.", "structure_from": "r²SCAN+rVV10 in our DFT code relaxed it, after a search with a learned potential. It's the lowest structure found in which the adsorbate stays whole, but the search also met a lower product of a reaction. In that functional it lies at -1.63 eV from the clean slab and the free adsorbate.", "series": ["Core levels after adsorption of the compounds SiX4 on bare CoSi₂(111), ending in a Si–Co–Si trilayer, changing the ligands", "Core levels after adsorption of the compounds MI4 on bare CoSi₂(111), ending in a Si–Co–Si trilayer, changing the central atom M", "Core levels after adsorption of SiI4 on bare silicides and aluminides, changing the compound"], "slab": "The slab was cut from the bulk crystal, with 3 Si–Co–Si trilayers. The lowest is held at the bulk's places. Here its cell has 55 Si, 27 Co and 4 I in all, on 1.10 nm², which makes 0.91 of the added species per nm².", "definition": "A binding energy is the energy that takes one electron out of that atom's core shell, with the other electrons relaxed and the nuclei held, as in the main line of an X-ray photoelectron spectrum (XPS). It counts from the Fermi level. For a shift from a gas, the clean face's work function is added. A shift is this line less the other, so that a positive one is a higher binding energy. Its initial-state part is the change in the depth of the shell's Kohn–Sham level without a hole, and its final-state part is the rest, which is negative where the hole is better screened. Satellites, multiplets and vibrations are left out.", "method": "Plane-wave PAW DFT in VASP 6.6.1, in r²SCAN, RPBE and PBEsol, all on that one structure, with a cutoff of 450 eV, real-space projectors, Gaussian smearing of 0.15 eV, a shifted 3×3 mesh, and the Coulomb kernel cut off across the vacuum. The PAW files are Si_GW, Co and I. Each energy is the difference of two self-consistent total energies, with and without the hole (ΔSCF). The hole is spherical and has no spin, and the rest of the core is frozen. The runs have no spin. The electron goes to the Fermi level. Our own classical correction, for a charge and its mirror image with the calculated dipole, takes out the repulsion of the hole's periodic images. Charges are Bader's, from critic2, and count the hole's own. They're only a rough guide to a shift, since a hole makes its atom's basin swell, and the border between two atoms of one element moves easily. So a species' gain of Bader electrons overstates what the hole draws from the slab, most of all where its atom is bonded to the surface. A bond here is a distance within about 0.4 Å of the sum of two covalent radii.", "scale": "The calculation gives only differences, so each functional is made to match one measured line of each element, which no shift depends on: Si 2p3/2 at 107.1 eV in SiH4 gas (our estimate from the 107.3 eV that Ozaki et al., 2016 give for Si 2p, which we take for the doublet's centre); I 3d5/2 at 627.56 eV in HI gas (as given by Beach, 1985); Co 2p3/2 at 778.06 eV from the Fermi level in CoTe₂ (as given by Shelke et al., 2025).", "known_errors": "Our lab check was on faces of metals, clean and with atoms or small molecules. r²SCAN missed 19 measured shifts of the substrate's own top atoms by 0.07 eV on average, or 20% of their mean size (RPBE by 0.06 eV and PBEsol by 0.06 eV), and by 0.1 at most, and had the right sign in 15 of the 15 of 0.2 eV or more. It missed 34 binding energies by 0.20 eV on average, or 0.05% (RPBE by 0.26 eV and PBEsol by 0.27 eV), and by 0.7 at most. In a change of those from one species or surface to another it missed by 0.29 eV, or 23% of the changes' mean size. That met our own marks. It had no case like this one, with such a species on this sort of substrate, so these values' errors may be larger. The scale of Co is set in a metallic crystal, and carries over to other materials less well. On such scales r²SCAN's binding energies of gases were off from measurements by -0.1 to +0.1 eV for Sn, -1.2 to -0.3 eV for Ti, -1.1 to -0.3 eV for Cr, +0.3 to +0.4 eV for Fe and +0.2 to +0.9 eV for Co (at most 0.3%), and no other element was tested. A distance between such a line and another element's has that error too, and shifts between like compounds should be surer. On the molecules by which we chose the PAW files, r²SCAN's shifts differed on average from those of all-electron PySCF, whose whole core relaxes, by 0.18 eV for Si (7%; 6 molecules; 0.11 eV in the final-state part alone), 0.05 eV for I (1%; 3 molecules; 0.32 eV in the final-state part alone) and 0.04 eV for Co (5%; 2 molecules; 0.17 eV in the final-state part alone). In tests on Al, Cu or Ru, a line moved by 0.02 eV on average and 0.07 at most with the holes twice as far apart, at the same coverage (6 holes, in PBEsol); by 0.01 eV on average and 0.02 at most with a finer k-mesh (6 holes, in PBEsol); by 0.04 eV on average and 0.14 at most with a cutoff of 600 eV and exact projectors (6 holes, in r²SCAN). At the top of a tall species the holes' distance moved one by 0.11 eV. No thicker slab of a metal was tested. No shift of a surface species from a free molecule was checked against measurements, and such a one also has the error of the face's vacuum level. The lines are for this coverage, and include the field of the species in the other cells. In three PBEsol tests outside metals, a quarter of the coverage moved a line by 0.14 to 0.37 eV, or 14 to 27% of the species' change to the vacuum level. A line also depends on its structure: bonds 0.02 Å shorter moved one molecule's Hf 4f by 0.22 eV.", "substrate": {"about": "Its own lines are of a hole in a supercell of 81 atoms of the bulk crystal, at the slab's calculated lattice. The scales' crystals have lattices of their own, so even a pure metal's line can differ a little from the one that sets its scale.", "binding_energy_eV": {"Co 2p3/2": {"r²SCAN": 778.54, "RPBE": 778.61, "PBEsol": 778.59}, "Si 2p3/2": {"r²SCAN": 99.39, "RPBE": 99.5, "PBEsol": 99.58}}, "clean_face's_work_function_eV": {"r²SCAN": 5.29, "RPBE": 5.06, "PBEsol": 5.2}, "work_function_with_the_species_in_r²SCAN_eV": 4.62}, "lines": [{"line": "Si 2p3/2", "atom": "Si1", "which_is": "Si in SiI4, bonded to 4 I, and to Si of the surface", "atoms_like_it_with_itself": 1, "bond_lengths_ang": {"I": [2.52, 2.6, 2.8, 2.81], "surface Si": [2.43]}, "height_over_the_clean_face's_outermost_heavy_atom_ang": 2.4, "binding_energy_eV": {"r²SCAN": 100.87, "RPBE": 100.83, "PBEsol": 100.94}, "shifts": [{"from": "the substrate's own line", "eV": {"r²SCAN": 1.48, "RPBE": 1.33, "PBEsol": 1.36}, "initial-state_part_in_r²SCAN_eV": 1.71, "final-state_part_in_r²SCAN_eV": -0.23}, {"from": "free SiI4's Si bonded to 4 I", "eV": {"r²SCAN": -2.63, "RPBE": -2.62, "PBEsol": -2.58}, "initial-state_part_in_r²SCAN_eV": -0.13, "final-state_part_in_r²SCAN_eV": -2.5}], "in_r²SCAN": {"bader_charge_without_and_with_the_hole_e": [0.83, 0.11], "species'_gain_of_bader_electrons_with_the_hole": 1.02, "correction_for_the_hole's_images_already_included_eV": 0.0}}, {"line": "I 3d5/2", "atom": "I2", "which_is": "I in SiI4, bonded to Si, and to Si and Co of the surface", "atoms_like_it_with_itself": 2, "bond_lengths_ang": {"Si": [2.81], "surface Si": [2.72], "surface Co": [2.76]}, "height_over_the_clean_face's_outermost_heavy_atom_ang": 2.1, "binding_energy_eV": {"r²SCAN": 619.76, "RPBE": 619.8, "PBEsol": 619.81}, "shifts": [{"from": "free SiI4's I bonded to Si", "eV": {"r²SCAN": -1.47, "RPBE": -1.56, "PBEsol": -1.5}, "initial-state_part_in_r²SCAN_eV": 1.23, "final-state_part_in_r²SCAN_eV": -2.7}], "in_r²SCAN": {"bader_charge_without_and_with_the_hole_e": [-0.29, 0.04], "species'_gain_of_bader_electrons_with_the_hole": 0.72, "correction_for_the_hole's_images_already_included_eV": 0.0}}, {"line": "I 3d5/2", "atom": "I3", "which_is": "I in SiI4, bonded to Si, and to Co of the surface", "atoms_like_it_with_itself": 1, "bond_lengths_ang": {"Si": [2.6], "surface Co": [2.71]}, "height_over_the_clean_face's_outermost_heavy_atom_ang": 2.3, "binding_energy_eV": {"r²SCAN": 620.07, "RPBE": 620.09, "PBEsol": 620.09}, "shifts": [{"from": "free SiI4's I bonded to Si", "eV": {"r²SCAN": -1.16, "RPBE": -1.27, "PBEsol": -1.22}, "initial-state_part_in_r²SCAN_eV": 1.47, "final-state_part_in_r²SCAN_eV": -2.63}], "in_r²SCAN": {"bader_charge_without_and_with_the_hole_e": [-0.28, 0.04], "species'_gain_of_bader_electrons_with_the_hole": 0.73, "correction_for_the_hole's_images_already_included_eV": -0.01}}, {"line": "I 3d5/2", "atom": "I4", "which_is": "I in SiI4, bonded to Si", "atoms_like_it_with_itself": 1, "bond_lengths_ang": {"Si": [2.52]}, "height_over_the_clean_face's_outermost_heavy_atom_ang": 4.9, "doubt": "The hole draws much of an electron from the slab, although it lies over 4 Å above the surface. That state may be weak in a spectrum, whose main line would then lie higher.", "binding_energy_eV": {"r²SCAN": 619.46, "RPBE": 619.49, "PBEsol": 619.49}, "shifts": [{"from": "free SiI4's I bonded to Si", "eV": {"r²SCAN": -1.77, "RPBE": -1.87, "PBEsol": -1.82}, "initial-state_part_in_r²SCAN_eV": 0.54, "final-state_part_in_r²SCAN_eV": -2.31}], "in_r²SCAN": {"bader_charge_without_and_with_the_hole_e": [-0.43, 0.02], "species'_gain_of_bader_electrons_with_the_hole": 0.78, "correction_for_the_hole's_images_already_included_eV": -0.04}}, {"line": "Co 2p3/2", "atom": "Co5", "which_is": "surface Co bonded to 7 Si, and to I of the species", "atoms_like_it_with_itself": 3, "bond_lengths_ang": {"Si": "2.25 to 2.36", "species I": [2.78]}, "height_over_the_clean_face's_outermost_heavy_atom_ang": -0.5, "binding_energy_eV": {"r²SCAN": 778.27, "RPBE": 778.34, "PBEsol": 778.34}, "shifts": [{"from": "the substrate's own line", "eV": {"r²SCAN": -0.27, "RPBE": -0.27, "PBEsol": -0.25}, "initial-state_part_in_r²SCAN_eV": -0.12, "final-state_part_in_r²SCAN_eV": -0.15}], "in_r²SCAN": {"bader_charge_without_and_with_the_hole_e": [-0.9, -0.63], "correction_for_the_hole's_images_already_included_eV": 0.0}}, {"line": "Si 2p3/2", "atom": "Si6", "which_is": "surface Si bonded to 3 Co and 2 Si, and to I of the species", "atoms_like_it_with_itself": 2, "bond_lengths_ang": {"Co": [2.19, 2.2, 2.31], "Si": [2.51, 2.58], "species I": [2.72]}, "height_over_the_clean_face's_outermost_heavy_atom_ang": -0.1, "binding_energy_eV": {"r²SCAN": 99.05, "RPBE": 99.15, "PBEsol": 99.27}, "shifts": [{"from": "the substrate's own line", "eV": {"r²SCAN": -0.34, "RPBE": -0.35, "PBEsol": -0.31}, "initial-state_part_in_r²SCAN_eV": -0.1, "final-state_part_in_r²SCAN_eV": -0.24}], "in_r²SCAN": {"bader_charge_without_and_with_the_hole_e": [0.63, -0.33], "correction_for_the_hole's_images_already_included_eV": 0.0}}, {"line": "Si 2p3/2", "atom": "Si7", "which_is": "surface Si bonded to 3 Co and 3 Si, and to Si of the species", "atoms_like_it_with_itself": 1, "bond_lengths_ang": {"Co": [2.25, 2.25, 2.28], "Si": [2.51, 2.57, 2.57], "species Si": [2.43]}, "height_over_the_clean_face's_outermost_heavy_atom_ang": 0.0, "binding_energy_eV": {"r²SCAN": 99.08, "RPBE": 99.2, "PBEsol": 99.3}, "shifts": [{"from": "the substrate's own line", "eV": {"r²SCAN": -0.31, "RPBE": -0.29, "PBEsol": -0.28}, "initial-state_part_in_r²SCAN_eV": -0.15, "final-state_part_in_r²SCAN_eV": -0.16}], "in_r²SCAN": {"bader_charge_without_and_with_the_hole_e": [0.49, -0.58], "correction_for_the_hole's_images_already_included_eV": 0.0}}], "agreement_of_the_functionals": {"shifts_whose_sign_they_agree_on": 8, "shifts_whose_sign_they_disagree_on": 0, "their_mean_span": "0.08 eV, or 7% of the shifts' mean size"}, "clean_face's_top_atoms'_binding_energies_in_r²SCAN_eV": ["Si bonded to 3 Co and 3 Si, 0.0 Å deep: 98.54", "Co bonded to 7 Si, 0.7 Å deep: 778.24", "Si bonded to 4 Co and 3 Si, 1.4 Å deep: 99.23", "Si bonded to 4 Co, 2.9 Å deep: 99.33"], "structure": {"about": "In Å, with z along the outward normal. The atoms with lines are numbered, and the rest of the species and the slab's nearest atoms follow.", "cell_ang": [[11.259, 0.0, 0.0], [-5.629, 9.75, 0.0], [0.0, 0.0, 23.0]], "atoms": ["Si1 0.00 0.00 0.00", "I2 -2.07 1.88 -0.27", "I3 2.25 1.30 -0.13", "I4 -0.33 -0.19 2.49", "Co5 0.03 -2.20 -2.93", "Si6 -1.85 3.42 -2.50", "Si7 -0.03 0.00 -2.43", "I 0.60 -2.72 -0.26", "Co -3.72 4.37 -3.14", "Co 0.03 4.38 -3.10", "Co -1.90 1.15 -2.93", "Co 1.92 1.12 -2.82", "Si 2.02 -3.29 -2.50", "Si -1.95 -3.28 -2.43", "Si 0.02 -4.32 -3.87", "Si 0.03 -2.14 -5.29", "Si 1.91 -1.05 -3.77", "Si -1.85 -1.06 -3.78", "Si -1.80 5.47 -3.94", "Si 0.03 2.20 -3.77", "Si -3.74 2.20 -3.87", "Si 3.90 -0.04 -2.44", "Si 1.90 3.42 -2.44", "Si -3.83 -0.03 -2.43", "Si -1.85 1.11 -5.29", "Si 0.04 4.37 -5.39", "Si -3.72 4.36 -5.42", "Si 1.91 1.11 -5.25"]}, "run_times": ["the ground state of a slab in VASP, in PBEsol and then RPBE and then r²SCAN (86 atoms): 1,494 s on 16 vCPUs (AMD EPYC).", "a core hole of a slab in VASP, in PBEsol and then RPBE and then r²SCAN, 7 runs (86 atoms): 1,317 to 2,491 s each on 16 vCPUs (AMD EPYC, Intel Xeon)."]}